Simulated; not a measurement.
{"formula": "KZn(HSO4)(SO4)·2H2O", "space_group": "P1", "property": "band gap", "method": {"name": "HSE06, without phonons or spin–orbit coupling, but for the values that name the coupling", "program": "dft"}, "notes": ["Coordinates of k are in the reciprocal axes of the conventional cell."], "structure": {"cell": {"a": 4.555, "b": 5.8, "c": 8.163, "alpha": 103.12, "beta": 98.85, "gamma": 95.93}, "sites": [["K", "1a", 0.017, 0.0041, -0.0001], ["Zn", "1a", 0.0077, 0.0055, 0.5097], ["H", "1a", 0.062, 0.6601, 0.6728], ["H", "1a", 0.3843, 0.7259, 0.6344], ["H", "1a", 0.4989, 0.5302, 0.0179], ["H", "1a", 0.619, 0.2652, 0.3902], ["H", "1a", 0.9276, 0.3368, 0.3392], ["S", "1a", 0.3915, 0.6815, 0.2663], ["S", "1a", 0.6091, 0.3158, 0.7465], ["O", "1a", 0.2005, 0.7886, 0.6537], ["O", "1a", 0.2157, 0.8799, 0.2995], ["O", "1a", 0.2163, 0.4465, 0.2349], ["O", "1a", 0.3573, 0.2842, 0.6], ["O", "1a", 0.4996, 0.7006, 0.0978], ["O", "1a", 0.4944, 0.2997, 0.9054], ["O", "1a", 0.6548, 0.7125, 0.402], ["O", "1a", 0.7862, 0.5517, 0.7728], ["O", "1a", 0.7915, 0.1189, 0.7094], ["O", "1a", 0.7955, 0.2034, 0.3554]], "relaxed_in": "r²SCAN", "starting_structure": "a calculated one from the Materials Project"}, "values": {"band_gap_eV": 6.97, "gap_type": "indirect", "valence_top_at": "zone-boundary point k = (0.5, 0, 0)", "conduction_bottom_at": "Γ", "least_direct_gap_eV": 7.08, "least_direct_gap_at": "Γ", "band_gap_with_spin_orbit_eV": 6.97}, "ground_state": {"method": "r²SCAN", "program": "dft", "energy_above_hull_meV_per_atom": 3, "band_gap_eV": 5.7, "magnetic_order": "none"}, "notes_on_the_results": {"notes": ["Spin–orbit coupling doesn't change the gap in r²SCAN on this structure, and so is taken not to change HSE06's."], "on_the_method": {"known_error": "In our tests on 19 crystals other than halides to which it gave over 6 eV, HSE06 missed the measured gap, mostly an edge of absorption, by 0.65 eV on average, and was usually too narrow."}}, "run_times": {"this_property": ["HSE06 single point with band energies (19 atoms, 24 k-points, bands at 5 k-points): 23 s on 16 vCPUs (Intel Xeon).", "r²SCAN+SOC single point with band energies (19 atoms, 60 k-points, with a search for the band edges over many further k-points): 74 s on 16 vCPUs (Intel Xeon).", "Together these used 26 vCPU-minutes.", "Of these, the runs added for a study of the band edges with spin–orbit coupling (methods run: r²SCAN+SOC) used 20 vCPU-minutes.", "A calculation may also rest on runs that weren't added for it."]}}